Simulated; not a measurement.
{"formula": "YTiSi", "space_group": "P4/nmm", "property": "Bader charges", "method": {"name": "r²SCAN, with Bader's analysis of the density", "program": "our DFT code", "known_error": "In our tests on over 100 crystals, our DFT code's and VASP's mean charges of an element differed by 0.01 e in the median, and by about 0.3 e at most, in perchlorates, where our DFT code's match a calculation with all the electrons."}, "notes": ["A Bader charge is not an oxidation state: in a salt it's usually smaller, and in an alloy it also counts how the atoms share the space.", "Our own script averages the atoms' charges, and gives any maximum of the density on a bond between two like atoms of a non-metal or metalloid to those atoms.", "Electrons between the atoms, as in an electride, count as an atom's unless the density has a maximum there.", "The remaining notes are on the crystal's structure and ground state.", "r²SCAN can give a metal moments that are too large, or that the real one lacks, and can choose the wrong order."], "values": {"mean_charges_e": {"Y": 1.52, "Ti": 0.85, "Si": -2.37}, "mean_basin_volumes_Å3": {"Y": 17.3, "Ti": 13.8, "Si": 31.0}}, "structure": {"origin_choice": 2, "cell": {"a": 4.021, "c": 7.678}, "sites": [["Y", "2c", 0.25, 0.25, 0.3485], ["Ti", "2a", 0.75, 0.25, 0], ["Si", "2c", 0.25, 0.25, 0.7645]], "relaxed_in": "r²SCAN", "starting_structure": "a calculated one from the Materials Project"}, "ground_state": {"method": "r²SCAN", "program": "our DFT code", "energy_above_hull_meV_per_atom": 0, "magnetic_order": "ferromagnetic"}, "run_times": {"this_property": ["Our DFT code, r²SCAN single point with Bader charges (6 atoms, 784 k-points, spin-polarised): 43 s on 4 vCPUs (Intel Xeon)."]}}